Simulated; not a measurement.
{"formula": "Cs2NaScF6", "space_group": "Fm-3m", "property": "point defect", "of": {"defect": "interstitial H"}, "method": {"name": "r²SCAN supercell at one k-point, searched from several starting structures in PBEsol, corrected for its size, and set against HSE06's band edges", "program": "VASP 6.6.1, with our DFT code for the band edges and the permittivity, and pydefect 0.10.1 for the correction"}, "notes": ["Charges from +1 to −1 were calculated, in a supercell of 60 atoms whose images lie 10.8 Å apart. There, at one mean-value k-point, away from Γ, VASP relaxed nine defect structures with PBEsol, and then, with r²SCAN, the best at each charge that the defect held. A relaxation stops, often at its first step in the second functional, once it is predicted to gain under 4 meV more in the first or 8 meV in the second, and that gain is counted. One that runs out of steps may have up to 50 meV left. The size correction (after Kumagai and Oba) uses a static permittivity of 7.0.", "Only its likeliest places were calculated, so a lower one may have been missed. Only the nearest neighbours are listed, so longer bonds may be left out.", "The remaining notes are on the crystal's structure and ground state.", "The gap of a halide in r²SCAN is typically 25 to 35% too narrow, by our tests."], "caution": "Some of these results are doubtful; see the notes after them.", "structure": {"cell": {"a": 8.823}, "sites": [["Cs", "8c", 0.25, 0.25, 0.25], ["Na", "4a", 0, 0, 0], ["Sc", "4b", 0.5, 0.5, 0.5], ["F", "24e", 0.2697, 0, 0]], "relaxed_in": "r²SCAN", "starting_structure": "a calculated one from the Materials Project"}, "values": {"stable_charges": null, "transition_levels": null, "formation_energy_with_fermi_level_at_valence_band_top_eV": null, "formation_energy_with_fermi_level_in_mid_gap_eV": null}, "ground_state": {"method": "r²SCAN", "program": "our DFT code", "energy_above_hull_meV_per_atom": 0, "magnetic_order": "none"}, "notes_on_the_results": {"notes": ["The band edges are HSE06's, by our DFT code, 9.4 eV apart. Aligned by the mean electrostatic potential, HSE06's valence-band top lies 1.02 eV below r²SCAN's, and its conduction-band bottom 0.71 eV above r²SCAN's, whose gap is 7.72 eV with the supercell's settings. Unless it is said below, a deep level stays put while those edges move, so its depth changes by that edge's shift.", "The defect's levels aren't settled, since at a charge of 0 a run didn't finish or didn't settle.", "The study goes on without counting those runs of the defect, so none of the numbers below is settled. As the Fermi level rises through the gap, the defect's charge goes from +1 to −1. (+1/−1) lies 6.38 eV above the valence-band top and 3.07 eV below the conduction-band bottom. It takes more than one electron at once (negative U), and there the charge 0 lies 0.34 eV higher. A missing state could only deepen the donor and acceptor levels.", "At a charge of +1, it has 2 F at 1.14 to 1.17 Å. At a charge of −1, it has 1 Sc at 1.90 Å, 2 F at 2.21 to 2.25 Å and 2 Cs at 2.59 Å, and one F atom has moved 0.8 Å away from it.", "Formation energy, not settled: 1.68 eV with the Fermi level in mid-gap (−3.04 eV at the valence-band top and 0.27 eV at the conduction-band bottom), under the conditions of growth that favour the defect most, with a chemical potential, counted from the element at 0 K, of −0.71 eV for H, in equilibrium with H₂ gas at 1000 K and 1 bar. Steam and other gaseous compounds are counted only as solids at 0 K, so in a crystal that hydrogen reduces easily the true energy is higher. Where the energy is below zero, the defect would form until it had moved the Fermi level. From H₂ gas at 1000 K and 1 bar, whatever else that would form, H⁺ costs −3.04 eV with the Fermi level at the valence-band top.", "At a charge of −1 the defect can capture a hole from the valence-band top, which frees 6.04 eV. Its luminescence isn't settled, since its levels aren't, so these numbers are only for information. The atoms then move, by 5.4 amu^½ Å in mass-weighted distance, and give 2.05 eV to phonons, so the emission peaks at 3.99 eV. Of that relaxation, 0.58 eV is the correction for the cell's size, mostly for the ions' polarisation beyond it. The motion and its forces are only those within the cell. By the forces that set off that motion, the phonons' mean energy is 53 meV, and so the Huang–Rhys factor is 38. That makes the band 0.78 eV wide at half its height in the cold, and 0.89 eV at 300 K. The two states' parabolas cross 1.9 eV up, which is the classical barrier to capture without light. Any error in HSE06's gap passes into these energies. This capture is at the level (0/−1), 6.04 eV above the valence-band top and 3.40 eV below the conduction-band bottom. That isn't among the levels above, since the state at a charge of 0 misses being stable by 0.34 eV where it comes nearest. In that state, with one unpaired electron and 70% of the atoms' spin on one H, it has 4 F at 2.12 to 2.46 Å and 2 Cs at 2.48 Å.", "At a charge of 0 at least one starting structure didn't settle, or rearranged the whole cell, and is left out."], "on_the_method": {"known_error": "This sort of defect wasn't checked systematically, but donors' levels deeper than 0.1 eV were 0.4 eV from measured ones on average, and anion vacancies' 0.6 eV; formation energies were 0.5 eV off for Schottky and Frenkel pairs, nearly all in halides, and a like calculation of neutral oxygen vacancies was 0.8 eV off."}}, "run_times": {"this_property": ["Our DFT code, r²SCAN single point (10 atoms, 4×4×4 k-mesh): 4 s on 4 vCPUs (AMD EPYC).", "Our DFT code, HSE06 single point with band energies (10 atoms, 3×3×3 k-mesh, bands at 3 k-points): 15 s on 16 vCPUs (AMD EPYC).", "Our DFT code, r²SCAN single point with band energies (10 atoms, 5×5×5 k-mesh, bands at 4 k-points): 4 s on 4 vCPUs (AMD EPYC).", "Our DFT code, r²SCAN DFPT Γ-point phonons, permittivity and Born charges with their ground state (10 atoms, 4×4×4 k-mesh, further k-points of its own for the field's response): 33 s on 4 vCPUs (AMD EPYC).", "pydefect, finite-size charge corrections, 10 runs: 2 to 3 s each on 4 vCPUs (Intel Xeon), summing to 22 s.", "Its runs, timed or not, include those on the perfect crystal, and any on an element, but not those behind its hull of competing phases."]}}